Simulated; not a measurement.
{"formula": "Gd2W4O15", "space_group": "P-1", "property": "relaxed structure and formation energy", "method": {"name": "r²SCAN", "program": "our DFT code", "known_error": "On oxides and halides in our tests, it missed measured formation enthalpies by 0.07 eV per atom and volumes by 1% on average. Its competing phases and elements may have used any of our builds. Put on one zero, their energies agreed within 0.13 meV per atom in nine of ten, but about one magnetic run in fifty ended in another state."}, "notes": ["The values with spin–orbit coupling rest on a further run, with no atom moved and the spins started along c. All the others leave it out. In our tests on six compounds, our DFT code and VASP differed by 0.01 eV per atom on average in the coupling's effect on the formation energy.", "The hull is built from a list of measured and predicted phases of these elements, in the same method. Most of those were relaxed by a learned potential and then loosely by DFT, which in a few left the potential's cell as it was.", "In our tests the cohesive energies of 22 transition metals missed by 0.4 eV per atom on average, and a compound carries its elements' errors in proportion.", "A label such as Gd1 counts that element's sites, in the structure's order.", "The formation energy is relative to ferromagnetic hcp Gd, bcc W and O₂ molecules.", "In a wide-gap oxide of Ti, V, Nb, Ta, Mo or W, the gap in r²SCAN is typically 0 to 15% below the measured edge of absorption, by our tests.", "r²SCAN can choose the wrong magnetic order, or give one to a crystal that really has none."], "caution": "Some of these results are doubtful; see the notes after them.", "values": {"formation_energy_eV_per_atom": -2.708, "energy_above_hull_meV_per_atom": 29, "cohesive_energy_eV_per_atom": 6.64, "band_gap_eV": 4.05, "gap_is_direct": false, "least_direct_gap_eV": 4.06, "density_g_per_cm3": 6.86, "volume_Å3_per_atom": 14.87, "magnetic_order": "antiferromagnetic", "kind_of_order_is_decided_in_this_method": false, "net_moment_μB_per_formula_unit": 0.0, "formation_energy_with_spin_orbit_eV_per_atom": -2.697, "band_gap_with_spin_orbit_eV": 3.99, "dimensions_of_bonding": 3, "is_polar": false, "nearest_neighbours_Å": {"W–O": 1.72, "Gd–O": 2.27}, "neighbours": {"Gd1": "8 O at 2.31 to 2.64 Å", "Gd2": "8 O (7 at 2.27 to 2.45 and 1 at 3.17 Å)", "W1": "5 O (4 at 1.75 to 1.84 and 1 at 2.56 Å) [WO₄ tetrahedron, angles 102 to 123°; 1 more O at 2.69 Å]", "W2 and W3": "4 O at 1.76 to 1.81 Å [WO₄ tetrahedron, angles 107 to 114°]", "W4": "6 O at 1.72 to 2.35 Å [WO₆ octahedron, uneven bonds, angles 77 to 103°]", "O1, O2 and O4": "1 W at 1.78 to 1.81 Å and 2 Gd at 2.37 to 2.64 Å", "O3": "2 W at 1.80 and 2.56 Å and 1 Gd at 2.37 Å", "O5, O7, O9, O10, O13 and O15": "1 W at 1.76 to 1.78 Å and 1 Gd at 2.27 to 2.36 Å", "O6": "2 W at 1.84 and 1.96 Å (141° apart)", "O8": "2 W at 1.75 and 2.35 Å (139° apart)", "O11": "1 W at 1.78 Å and 2 Gd at 2.36 and 3.17 Å", "O12": "2 W at 1.90 and 2.11 Å (103° apart) and 1 Gd at 2.35 Å", "O14": "1 W at 1.72 Å"}, "shortest_distances_of_other_pairs_Å": {"W–W": 3.15, "Gd–W": 3.56, "Gd–Gd": 3.7}, "lowest_mixture_of_other_formulas": [{"formula": "Gd2W3O12", "space_group": "C2/c", "share_of_atoms": 0.809, "formation_energy_eV_per_atom": -2.836, "structure_is_from": "the Materials Project"}, {"formula": "WO3", "space_group": "Pbcn", "share_of_atoms": 0.191, "formation_energy_eV_per_atom": -2.313, "structure_is_from": "the Materials Project"}], "energy_above_that_mixture_meV_per_atom": 29}, "structure": {"cell": {"a": 7.188, "b": 7.486, "c": 11.753, "alpha": 89.46, "beta": 83.36, "gamma": 83.78}, "sites": [["Gd", "2i", 0.1732, 0.0963, 0.2213], ["Gd", "2i", 0.2582, 0.5868, 0.78], ["W", "2i", 0.0666, 0.7662, 0.4811], ["W", "2i", 0.2206, 0.5816, 0.1274], ["W", "2i", 0.2715, 0.0813, 0.872], ["W", "2i", 0.4101, 0.3328, 0.4586], ["O", "2i", 0.0729, 0.4106, 0.181], ["O", "2i", 0.0882, 0.7338, 0.6296], ["O", "2i", 0.1164, 0.9684, 0.4054], ["O", "2i", 0.155, 0.9031, 0.8167], ["O", "2i", 0.1473, 0.7973, 0.1876], ["O", "2i", 0.1744, 0.2711, 0.5424], ["O", "2i", 0.1983, 0.1131, 0.0195], ["O", "2i", 0.1987, 0.578, 0.4135], ["O", "2i", 0.213, 0.6013, 0.9787], ["O", "2i", 0.2279, 0.2897, 0.8011], ["O", "2i", 0.3737, 0.2452, 0.324], ["O", "2i", 0.4202, 0.5021, 0.5998], ["O", "2i", 0.453, 0.5098, 0.1538], ["O", "2i", 0.4251, 0.827, 0.496], ["O", "2i", 0.4851, -0.0125, 0.1493]], "relaxed_in": "r²SCAN", "before_relaxation": {"source": "a calculated one from the Materials Project", "space_group": "P-1", "cell": {"a": 7.419, "b": 7.574, "c": 11.802, "alpha": 88.72, "beta": 83.61, "gamma": 84.01}, "sites": [["Gd", "2i", 0.1815, 0.0924, 0.2227], ["Gd", "2i", 0.2577, 0.5918, 0.7795], ["W", "2i", 0.0681, 0.7551, 0.4739], ["W", "2i", 0.2237, 0.5742, 0.1286], ["W", "2i", 0.2719, 0.0775, 0.8708], ["W", "2i", 0.4023, 0.3315, 0.4681], ["O", "2i", 0.0685, 0.406, 0.1808], ["O", "2i", 0.0858, 0.7367, 0.6251], ["O", "2i", 0.1258, 0.9604, 0.4037], ["O", "2i", 0.1462, 0.9073, 0.8129], ["O", "2i", 0.158, 0.792, 0.1892], ["O", "2i", 0.1662, 0.2822, 0.5559], ["O", "2i", 0.2024, 0.1035, 0.0211], ["O", "2i", 0.2075, 0.5667, 0.4101], ["O", "2i", 0.2198, 0.6003, 0.9769], ["O", "2i", 0.2374, 0.2942, 0.8028], ["O", "2i", 0.3686, 0.2304, 0.3348], ["O", "2i", 0.4127, 0.5204, 0.5983], ["O", "2i", 0.4504, 0.4913, 0.1569], ["O", "2i", 0.4597, 0.8325, 0.4669], ["O", "2i", 0.4907, 0.0034, 0.1517]]}}, "notes_on_the_results": {"notes": ["DFT reaches this structure both by itself and after a learned potential has taken the relaxation's first steps. No distortion of lower symmetry was looked for, except any that an order of spins or orbitals brings, so the crystal may be unstable against one.", "The lowest orders that were compared lie within 1 meV per magnetic atom of each other, so in this method the crystal would order only below about 10 K, if at all, unless other pairs of spins couple more strongly.", "The crystal's relaxation moved far from the starting structure.", "Through its 8 O, each Gd shares a face with 1 Gd, an edge with 1 W, and corners with 1 Gd and 7 W. Through its 5 O, W1 shares edges with 1 Gd and 1 W, and corners with 2 Gd and 2 W (W–O–W 139 to 141°). Through their 4 O, W2 and W3 each share corners with 5 Gd. Through its 6 O, W4 shares edges with 1 Gd and 1 W, and corners with 2 Gd and 2 W (W–O–W 139 to 141°).", "No other structure of this formula was found to lie lower.", "The magnetic order is undecided, since the lowest states are too close to rank with confidence.", "The band gap is indirect, from a point near k = (−0.36, 0.21, 0.42) to the zone-boundary point k = (0.5, 0, 0). At their nearest, the two edges' k-points lie 0.29 Å⁻¹ apart. The least direct gap lies at a point near k = (0.5, 0.1, 0.37). Here k is in the reciprocal axes of the conventional cell."]}, "run_times": {"relaxation_and_ground_state": ["The learned potential PET-OMat, first guess at the structure, which DFT may not use (42 atoms): 15 s on 4 vCPUs (AMD EPYC).", "Our DFT code, r²SCAN single point, 43 runs (spin-polarised): from 16 s (42 atoms, 18 k-points, light settings) to 2.2 min (42 atoms, 72 k-points) on 16 vCPUs (AMD EPYC), summing to 25 min.", "Our DFT code, r²SCAN relaxation, 3 runs (42 atoms, spin-polarised): from 24 s (18 k-points, 2 steps) to 2.5 min (18 k-points, 12 steps) on 16 vCPUs (AMD EPYC), summing to 3.4 min.", "Our DFT code, r²SCAN single point with band energies, 4 runs (42 atoms, spin-polarised): from 42 s (12 k-points, bands at 14 k-points) to 3.8 min (72 k-points, bands at 96 k-points) on 16 vCPUs (AMD EPYC), summing to 10 min.", "Our DFT code, r²SCAN+SOC single point with band energies (42 atoms, 12 k-points, bands at 14 k-points): 1.8 min on 16 vCPUs (AMD EPYC).", "Together these used 11 vCPU-hours."]}}